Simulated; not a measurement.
{"formula": "Bi2Se3", "space_group": "R-3m", "property": "relaxed structure and ground state", "method": {"name": "MS2", "program": "VASP 6.6.1", "in_general": "The crystal is relaxed with density functional theory in VASP, a plane-wave PAW code, using MS2, a meta-GGA functional, with spin. DFT starts from a learned potential's guess (PET-MAD or PET-OMat) where that lies near the starting structure, and from the starting structure too where the guess goes far. A few collinear magnetic orders are tried wherever a moment survives, and the relaxation keeps the starting symmetry unless such an order lowers it. All this is at 0 K, for perfectly ordered crystals, without zero-point energy, spin–orbit coupling, a Hubbard U or long-range dispersion forces. VASP gives the energies, forces and stresses, and our own optimiser moves the atoms and the cell, with the stress corrected for the finite cutoff. In our tests, runs on one structure settled in states up to 0.17 eV per atom apart, and volumes were up to 8% too small.", "caveats": ["Spin–orbit coupling, which is left out, may narrow or close this gap. In our tests on 266 insulators with bismuth, pooled over methods from PBE and r²SCAN to hybrids and G₀W₀, it took 0.45 eV off the gap in the median, and up to 1.7."]}, "values": {"volume_Å3_per_atom": 29.6, "density_g_per_cm3": 7.35, "formation_energy_eV_per_atom": -0.367, "band_gap_eV": 0.67, "least_direct_gap_eV": 0.67, "magnetic_order": "none"}, "structure": {"cell": {"a": 4.128, "c": 30.087}, "sites": [["Bi", "6c", 0, 0, 0.3975], ["Se", "3a", 0, 0, 0], ["Se", "6c", 0, 0, 0.2174]], "relaxed_in": "MS2", "starting_structure": "a measured one from the Crystallography Open Database", "before_relaxation": {"space_group": "R-3m", "cell": {"a": 4.143, "c": 28.636}, "sites": [["Bi", "6c", 0, 0, 0.4008], ["Se", "3a", 0, 0, 0], ["Se", "6c", 0, 0, 0.2117]]}}, "measured": ["Measured at an unlisted temperature: a = 4.143 Å and c = 28.636 Å (Nakajima, Journal of Physics and Chemistry of Solids, 1963; COD 9011965). The relaxed volume is 4.3% larger. In the measured cell, the relaxed fractional coordinates put every atom within 0.17 Å of its measured place."], "notes_on_the_results": {"notes": ["Relaxed Bi₂Se₃: space group R-3m, 5 atoms in the primitive cell, 29.60 Å³ per atom, 7.35 g/cm³", "Neighbours: Bi has 6 Se (3 at 2.85 and 3 at 3.07 Å) [BiSe₆ octahedron, angles 85 to 93°]. Se1 has 6 Bi at 3.07 Å. Se2 has 3 Bi at 2.85 Å.", "The strongest bonds, judged by their lengths, form layers, and the shortest contact between those is Se–Se at 3.87 Å.", "Formation energy: −0.367 eV per atom, from rhombohedral Bi (space group R-3m) and trigonal Se (space group P3_121).", "Magnetism: no moments survive from a start with parallel spins.", "Band gap (MS2): 0.67 eV, direct, at Γ. Spin–orbit coupling, which is left out, may narrow or close this gap. In our tests on 266 insulators with bismuth, pooled over methods from PBE and r²SCAN to hybrids and G₀W₀, it took 0.45 eV off the gap in the median, and up to 1.7."]}, "run_times": {"this_calculation": ["VASP, MS2 single point (5 atoms, 49 k-points, spin-polarised, light settings): 45 s on 4 vCPUs (Intel Xeon).", "The learned potential PET-OMat, finite-difference Hessian to precondition DFT's relaxation, 2 runs (5 atoms): 8 to 9 s each on 4 vCPUs (AMD EPYC).", "VASP, MS2 relaxation, 2 runs (5 atoms): 2.1 min (147 k-points, 3 steps) and 3.2 min (100 k-points, 5 steps) on 4 vCPUs (Intel Xeon).", "VASP, MS2 single point with band energies (5 atoms, 147 k-points, bands at 91 k-points): 6.6 min on 4 vCPUs (AMD EPYC).", "Together these used 52 vCPU-minutes."]}}